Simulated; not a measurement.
{"formula": "SnGeS4", "space_group": "C2/m", "property": "one free layer's structure and bands, and the energy to peel it off the crystal", "method": {"name": "r²SCAN+rVV10, with HSE06 for the gap that is marked so", "program": "dft", "known_error": "In our tests its exfoliation energies lay within the wide scatter of measurements for three crystals and 35% under the one measurement for a fourth, the gaps of 11 monolayers were on average a fifth narrower than tunnelling spectra give on a substrate (which itself narrows them), and the ionisation energies of three dichalcogenides were within 0.15 eV of the usual values on a substrate, so that with the narrow gaps their affinities came out 0.4 to 0.6 eV too large, while wide-gap BN's ionisation energy was 1.5 eV too small. Those tests were all without HSE06."}, "notes": ["X lies along the layer's a, and Y along its b.", "The layer's other figures leave out spin–orbit coupling.", "The shortest contact between the crystal's layers is S–S.", "The layer was relaxed with about 14 Å of vacuum between its images, keeping its symmetry, and wasn't tested for distortions or unstable vibrations. Its cell is converged to about 0.3% by its stress, with any steps made between relaxations in fixed cells.", "The space group and the ground state are the bulk crystal's, as are the sizes of the errors in the later notes, though their warnings about the method hold for the layer too.", "The remaining notes are on the crystal's structure and ground state.", "The gap in r²SCAN+rVV10 is typically 20 to 30% too narrow, by our tests."], "caution": "Some of these results are doubtful; see the notes after them.", "values": {"exfoliation_energy_meV_per_Å2": 16.8, "exfoliation_energy_meV_per_atom": 61, "layer_band_gap_eV": 1.27, "layer_gap_is_direct": false, "layer_least_direct_gap_eV": 1.5, "layer_valence_top_at": "Y", "layer_conduction_bottom_at": "S", "layer_band_gap_hse06_eV": 1.82, "layer_band_gap_with_spin_orbit_eV": 1.27, "layer_ionisation_energy_eV": 6.83, "layer_electron_affinity_eV": 5.56, "layer_magnetic_order": "none", "layer_thickness_between_outermost_nuclei_Å": 2.88, "layer_strain_when_freed_percent": {"least": -0.2, "greatest": -0.1}, "layer_spacing_in_the_crystal_Å": 5.92, "shortest_contact_between_layers_Å": 3.63}, "structure": {"free_layer": {"layer_group_in_its_standard_setting": "p2/m11", "cell": {"a": 3.533, "b": 6.136, "gamma": 90.0}, "columns": ["element", "x", "y", "height_Å"], "atoms": [["Sn", 0.0, 0.0, 0.0], ["Ge", 0.5, 0.5, 0.0], ["S", 0.5, 0.1829, -1.441], ["S", 0.0, 0.6533, -1.405], ["S", 0.0, 0.3467, 1.405], ["S", 0.5, 0.8171, 1.441]], "relaxed_in": "r²SCAN+rVV10"}, "bulk_crystal": {"cell": {"a": 13.378, "b": 3.539, "c": 6.142, "beta": 117.66}, "sites": [["Sn", "2a", 0, 0, 0], ["Ge", "2d", 0, 0.5, 0.5], ["S", "4i", 0.119, 0, 0.467], ["S", "4i", 0.3789, 0, 0.0609]], "relaxed_in": "r²SCAN+rVV10", "starting_structure": "a calculated one from the Alexandria database"}}, "ground_state": {"method": "r²SCAN+rVV10", "program": "dft", "energy_above_hull_meV_per_atom": 82, "magnetic_order": "none"}, "notes_on_the_results": {"notes": ["Where the edges lie is less sure than the gap, since other valleys may come close.", "In HSE06, by the DFT code, at the same positions and without spin–orbit coupling, the layer's gap is 1.82 eV, indirect by 0.21 eV. The crystal's gap in HSE06 is 1.79 eV.", "In the DFT code's r²SCAN+rVV10, the layer's gap is 1.27 eV with spin–orbit coupling and 1.27 eV without."]}, "run_times": {"this_property": ["r²SCAN+rVV10 single point, 12 runs (6 atoms): from 8 s (28 k-points, cell with vacuum) to 12 s (140 k-points) on 4 vCPUs (AMD EPYC), summing to 2.1 min.", "r²SCAN+rVV10 relaxation in a fixed cell, 4 runs (6 atoms, 28 k-points, cell with vacuum): from 14 s (4 steps) to 17 s (5 steps) on 4 vCPUs (AMD EPYC), summing to 61 s.", "r²SCAN+rVV10 single point with band energies, 2 runs (6 atoms, bands at 66 k-points, cell with vacuum): 6 s (28 k-points) and 7 s (24 k-points) on 16 vCPUs (AMD EPYC).", "r²SCAN+rVV10 single point with band energies, 10 runs (6 atoms, cell with vacuum): from 8 s (24 k-points, bands at 11 k-points) to 26 s (28 k-points, bands at 47 k-points) on 4 vCPUs, summing to 2.1 min.", "HSE06 single point with band energies (6 atoms, 70 k-points, bands at 6 k-points): 27 s on 32 vCPUs (AMD EPYC).", "HSE06 single point with band energies (6 atoms, 135 k-points, bands at 5 k-points): 12 s on 16 vCPUs (AMD EPYC).", "r²SCAN+rVV10+SOC single point with band energies (6 atoms, 18 k-points, bands at 14 k-points): 10 s on 16 vCPUs (AMD EPYC).", "Together these used 45 vCPU-minutes."]}}